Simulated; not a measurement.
{"material": "amorphous SiO₂ on GaP", "family": "amorphous insulators on silicon, germanium and other cubic channels", "design": {"channel": "GaP", "host": "Si", "guest": null, "share": 0.1, "nitrogen": 0}, "what": "one periodic stack of amorphous SiO₂ and GaP(001), with two interfaces", "formula": "Ga48O102P40Si45", "method": "A stack is periodic, with two abrupt interfaces on GaP(001), and has no native oxide, interlayer, hydrogen or fixed charge. Both of the channel's faces end in Ga. The insulator has just enough extra anions to take the electrons of the faces' cut bonds. The insulator was melted and quenched between the faces by the learned potential PET-MAD, with every mass set to 25 u, under restraints that keep the channel whole, its back bonds free of anions, the anions apart and the film unpolarised. Then r²SCAN relaxed it for up to about eight steps at one k-point, with the channel's inner planes held, and lined up the two sides by the potentials at their atoms. The insulator's edges are medians over 6 cells of the glass alone, which PET-MAD quenched and r²SCAN relaxed. They are from PBE0 with 1/ε∞ of exact exchange, in one snapshot of PET-MAD's zero-point and 300 K vibrations. The channel's edges are HSE06's at r²SCAN's lattice, with the valence edge raised as spin–orbit coupling raises r²SCAN's. The code is our DFT code, but for the channel's lattice and spin–orbit shift and the glass's ε∞, which are VASP's.", "check_against_measurements": {"summary": "This method failed its check, against internal photoemission from one group on 12 channels and photoemission from seven groups on silicon. Between channels, a change in the insulator's conduction edge over the channel's valence edge was 0.68 eV off (root mean square), where 0.5 was allowed and predicting no change gives 0.70. A change of insulator was 0.69 eV off for electrons, against 0.64, and 0.87 for holes, against 0.92. Without silica, both were about twice as far off as predicting no change. Against internal photoemission, the conduction edges of insulators other than silica lay 0.5 eV too low on silicon, on average, and 0.5 eV too high on germanium. Barriers for holes were 0.7 eV too high on average, and Al₂O₃'s and HfO₂'s on silicon 0.9 to 2.3 eV too high. Nine of the alloy channels weren't compared, SiGe among them. The channel's gap, which the barrier for electrons subtracts, is unchecked, as are the density, the permittivity and the bonds.", "properties": {}}, "caveats": ["The potential feels no long-range field, and it sets where the ions near the interface end up, and so the interface's dipole. Melting eight pairs again in r²SCAN moved their mean barriers by up to 0.7 eV, and the standard errors leave that out.", "A stack has a gap if r²SCAN gives it over 0.3 eV at its one k-point. The others are averaged in, and the mean is unsound if they are the majority.", "By our own rule, a cell is partly crystallised if its cations' strongest Bragg peak is over half a perfect crystal's. Glassy ones have 0.15 to 0.4 of it, and some lie between.", "The hybrid's gaps of these glasses can miss those of real films by about 2 eV either way. Silica's is 9.9 eV against a measured 8.9 (Afanas'ev and Stesmans, 2000)."], "this_stack": {"electron_barrier_ev": 2.115, "hole_barrier_ev": 5.478, "r2scan_gap_at_one_k_point_ev": 1.893}, "mean_of_all_stacks": {"electron_barrier_ev": 3.518, "hole_barrier_ev": 4.075, "percent_with_a_gap": 100.0}, "partly_crystallised": false, "strongest_bragg_peak_of_the_cations": 0.236, "mean_atom_of_the_channel_faces": {"bonds_to_insulator_anions": 1.938, "bonds_to_insulator_cations": 0.062, "bonds_along_the_face": 0.0, "share_with_under_four_bonds": 0.125}, "largest_force_left_ev_angstrom": 0.05, "quench_ps": 13.8, "structure_from_learned_potential": {"lattice_angstrom": [[10.9, 0.0, 0.0], [0.0, 10.9, 0.0], [0.0, 0.0, 32.046]], "sites_fractional": [["Ga", 0.0079, 0.0258, 0.4127], ["Ga", 0.2923, 0.2702, 0.4229], ["Ga", 0.0197, 0.5072, 0.431], ["Ga", 0.2363, 0.7519, 0.4179], ["Ga", 0.5168, 0.0208, 0.4297], ["Ga", 0.7122, 0.2523, 0.433], ["Ga", 0.5096, 0.5185, 0.4176], ["Ga", 0.6889, 0.744, 0.4379], ["P", 0.1323, 0.3739, 0.3859], ["P", 0.3865, 0.1256, 0.3807], ["P", 0.1189, 0.8797, 0.3779], ["P", 0.3717, 0.6344, 0.3785], ["P", 0.6268, 0.3779, 0.381], ["P", 0.86, 0.1418, 0.3839], ["P", 0.6188, 0.8764, 0.3853], ["P", 0.8723, 0.6296, 0.3925], ["Ga", 0.0021, 0.2534, 0.3416], ["Ga", 0.2561, 0.0067, 0.339], ["Ga", 0.9894, 0.7414, 0.3416], ["Ga", 0.2483, 0.4988, 0.34], ["Ga", 0.5042, 0.2527, 0.3387], ["Ga", 0.7482, 0.9998, 0.3422], ["Ga", 0.503, 0.7563, 0.3394], ["Ga", 0.7592, 0.5056, 0.3434], ["P", 0.125, 0.125, 0.2976], ["P", 0.375, 0.375, 0.2976], ["P", 0.125, 0.625, 0.2976], ["P", 0.375, 0.875, 0.2976], ["P", 0.625, 0.125, 0.2976], ["P", 0.875, 0.375, 0.2976], ["P", 0.625, 0.625, 0.2976], ["P", 0.875, 0.875, 0.2976], ["Ga", 0.0, 0.0, 0.2551], ["Ga", 0.25, 0.25, 0.2551], ["Ga", 0.0, 0.5, 0.2551], ["Ga", 0.25, 0.75, 0.2551], ["Ga", 0.5, 0.0, 0.2551], ["Ga", 0.75, 0.25, 0.2551], ["Ga", 0.5, 0.5, 0.2551], ["Ga", 0.75, 0.75, 0.2551], ["P", 0.125, 0.375, 0.2126], ["P", 0.375, 0.125, 0.2126], ["P", 0.125, 0.875, 0.2126], ["P", 0.375, 0.625, 0.2126], ["P", 0.625, 0.375, 0.2126], ["P", 0.875, 0.125, 0.2126], ["P", 0.625, 0.875, 0.2126], ["P", 0.875, 0.625, 0.2126], ["Ga", 0.0, 0.25, 0.1701], ["Ga", 0.25, 0.0, 0.1701], ["Ga", 0.0, 0.75, 0.1701], ["Ga", 0.25, 0.5, 0.1701], ["Ga", 0.5, 0.25, 0.1701], ["Ga", 0.75, 0.0, 0.1701], ["Ga", 0.5, 0.75, 0.1701], ["Ga", 0.75, 0.5, 0.1701], ["P", 0.125, 0.125, 0.1276], ["P", 0.375, 0.375, 0.1276], ["P", 0.125, 0.625, 0.1276], ["P", 0.375, 0.875, 0.1276], ["P", 0.625, 0.125, 0.1276], ["P", 0.875, 0.375, 0.1276], ["P", 0.625, 0.625, 0.1276], ["P", 0.875, 0.875, 0.1276], ["Ga", 0.0072, 0.0014, 0.0829], ["Ga", 0.2573, 0.2362, 0.0836], ["Ga", 0.0017, 0.4941, 0.0863], ["Ga", 0.2564, 0.7448, 0.0868], ["Ga", 0.5063, 0.9981, 0.0858], ["Ga", 0.7607, 0.241, 0.0832], ["Ga", 0.5111, 0.4873, 0.0854], ["Ga", 0.7556, 0.7422, 0.0853], ["P", 0.1215, 0.3589, 0.0452], ["P", 0.3841, 0.1047, 0.0386], ["P", 0.1439, 0.8724, 0.0419], ["P", 0.3813, 0.6151, 0.047], ["P", 0.638, 0.3644, 0.0415], ["P", 0.8856, 0.1188, 0.0356], ["P", 0.6364, 0.8783, 0.0452], ["P", 0.8684, 0.6044, 0.0448], ["Ga", 0.9932, 0.2695, 0.9928], ["Ga", 0.2954, 0.949, 0.9931], ["Ga", 0.0118, 0.7286, 0.0159], ["Ga", 0.2443, 0.4938, 0.0109], ["Ga", 0.5166, 0.2348, 0.0003], ["Ga", 0.7863, 0.9552, 0.998], ["Ga", 0.5167, 0.738, 0.01], ["Ga", 0.7119, 0.5114, 0.9919], ["O", 0.0271, 0.9987, 0.7304], ["Si", 0.7854, 0.4817, 0.8431], ["Si", 0.9414, 0.6838, 0.797], ["O", 0.5436, 0.9633, 0.9017], ["Si", 0.6853, 0.8388, 0.5322], ["Si", 0.5722, 0.5147, 0.9052], ["Si", 0.2201, 0.4785, 0.6932], ["O", 0.8058, 0.8863, 0.5577], ["O", 0.4673, 0.5743, 0.7302], ["O", 0.4424, 0.3139, 0.6008], ["O", 0.0585, 0.5066, 0.9121], ["O", 0.3795, 0.0135, 0.8425], ["Si", 0.7313, 0.3305, 0.5297], ["O", 0.667, 0.9961, 0.6339], ["O", 0.9771, 0.3015, 0.6188], ["O", 0.3927, 0.4129, 0.4445], ["Si", 0.4767, 0.269, 0.5538], ["Si", 0.0414, 0.5958, 0.5613], ["Si", 0.8974, 0.88, 0.8515], ["O", 0.6098, 0.561, 0.6655], ["O", 0.4454, 0.4317, 0.9031], ["Si", 0.6418, 0.8899, 0.8028], ["Si", 0.3942, 0.7325, 0.9241], ["Si", 0.0856, 0.7813, 0.6238], ["O", 0.6007, 0.3734, 0.7166], ["O", 0.6471, 0.5114, 0.8599], ["Si", 0.0765, 0.3709, 0.5136], ["Si", 0.1726, 0.669, 0.7533], ["Si", 0.6627, 0.1433, 0.831], ["O", 0.4045, 0.8133, 0.9692], ["O", 0.0979, 0.4049, 0.6805], ["O", 0.3424, 0.5912, 0.5002], ["O", 0.2928, 0.6327, 0.7803], ["O", 0.2189, 0.2578, 0.6288], ["O", 0.8764, 0.7427, 0.756], ["O", 0.6024, 0.6107, 0.4513], ["Si", 0.454, 0.2917, 0.8011], ["O", 0.1853, 0.6189, 0.7052], ["O", 0.5787, 0.7721, 0.6277], ["O", 0.6112, 0.1418, 0.696], ["O", 0.2439, 0.9576, 0.6861], ["O", 0.237, 0.455, 0.954], ["Si", 0.3712, 0.5178, 0.763], ["Si", 0.8825, 0.2604, 0.7945], ["O", 0.1705, 0.1285, 0.8755], ["O", 0.9841, 0.0022, 0.5223], ["O", 0.2113, 0.4, 0.4959], ["O", 0.8122, 0.3879, 0.8036], ["O", 0.8338, 0.071, 0.691], ["Si", 0.0553, 0.1112, 0.8393], ["O", 0.7433, 0.0022, 0.9469], ["O", 0.3621, 0.8221, 0.8861], ["O", 0.064, 0.7342, 0.9286], ["Si", 0.0871, 0.2849, 0.6508], ["Si", 0.744, 0.7294, 0.7347], ["Si", 0.2773, 0.1116, 0.8351], ["O", 0.7738, 0.6278, 0.6124], ["O", 0.3109, 0.1971, 0.4726], ["O", 0.4609, 0.2216, 0.7566], ["O", 0.4421, 0.3851, 0.525], ["O", 0.2197, 0.0267, 0.5195], ["O", 0.5374, 0.8254, 0.8313], ["O", 0.3085, 0.2433, 0.9226], ["O", 0.1619, 0.0704, 0.8059], ["Si", 0.596, 0.5204, 0.7134], ["Si", 0.7657, 0.5996, 0.5623], ["Si", 0.2195, 0.6725, 0.4917], ["O", 0.058, 0.6101, 0.7784], ["Si", 0.9567, 0.1206, 0.7131], ["O", 0.7746, 0.8873, 0.8244], ["O", 0.9928, 0.7936, 0.8264], ["O", 0.6206, 0.248, 0.5484], ["O", 0.5179, 0.6541, 0.9149], ["Si", 0.0927, 0.0904, 0.5051], ["O", 0.9, 0.8241, 0.9788], ["O", 0.904, 0.6259, 0.5461], ["O", 0.9986, 0.241, 0.8265], ["O", 0.6989, 0.8514, 0.4827], ["O", 0.691, 0.1291, 0.8799], ["O", 0.5763, 0.2627, 0.8269], ["O", 0.8604, 0.8276, 0.8962], ["Si", 0.3492, 0.0823, 0.5013], ["O", 0.2436, 0.017, 0.9448], ["O", 0.9614, 0.0132, 0.8564], ["O", 0.4398, 0.4386, 0.798], ["O", 0.7499, 0.7515, 0.6847], ["O", 0.9017, 0.3904, 0.9656], ["O", 0.7547, 0.2199, 0.6317], ["O", 0.3178, 0.463, 0.655], ["Si", 0.3501, 0.3235, 0.6388], ["O", 0.2795, 0.4265, 0.7368], ["Si", 0.3079, 0.9108, 0.6447], ["O", 0.0638, 0.6413, 0.61], ["O", 0.5979, 0.032, 0.8053], ["O", 0.4183, 0.3637, 0.9844], ["Si", 0.6804, 0.679, 0.6467], ["O", 0.8478, 0.2668, 0.5529], ["O", 0.2377, 0.8075, 0.6203], ["O", 0.4103, 0.2544, 0.6784], ["O", 0.1421, 0.6212, 0.4495], ["O", 0.0672, 0.451, 0.557], ["O", 0.7198, 0.4651, 0.5512], ["O", 0.9839, 0.4222, 0.4788], ["Si", 0.9177, 0.4765, 0.9245], ["O", 0.8589, 0.6126, 0.9369], ["Si", 0.3499, 0.4448, 0.4926], ["Si", 0.7164, 0.1081, 0.6625], ["O", 0.4102, 0.1414, 0.5437], ["Si", 0.9297, 0.9594, 0.5663], ["O", 0.6484, 0.663, 0.9907], ["O", 0.4313, 0.9846, 0.4769], ["O", 0.1622, 0.8152, 0.7471], ["O", 0.1209, 0.6114, 0.9901], ["O", 0.6514, 0.8271, 0.7572], ["Si", 0.1435, 0.603, 0.9384], ["O", 0.0751, 0.2265, 0.5249], ["O", 0.9301, 0.2275, 0.7476], ["O", 0.9124, 0.0747, 0.5974], ["Si", 0.3568, 0.3755, 0.9388], ["O", 0.0792, 0.0989, 0.4552], ["O", 0.6693, 0.6948, 0.543], ["O", 0.5764, 0.9101, 0.5598], ["O", 0.7892, 0.1527, 0.8058], ["O", 0.4329, 0.9595, 0.6281], ["O", 0.0758, 0.1971, 0.9495], ["O", 0.0561, 0.1694, 0.6802], ["O", 0.0244, 0.8711, 0.5909], ["Si", 0.4614, 0.9079, 0.8648], ["Si", 0.6338, 0.0671, 0.9224], ["O", 0.3321, 0.2429, 0.8249], ["O", 0.0512, 0.8223, 0.6712], ["O", 0.8476, 0.6075, 0.8257], ["Si", 0.9179, 0.7507, 0.9339], ["O", 0.6601, 0.4581, 0.9403], ["O", 0.8586, 0.4231, 0.8821], ["O", 0.5603, 0.1593, 0.952], ["O", 0.2602, 0.8009, 0.4719], ["O", 0.7445, 0.3356, 0.4805], ["O", 0.7004, 0.5874, 0.7414], ["O", 0.1348, 0.6756, 0.5328], ["Si", 0.5702, 0.9105, 0.6099], ["Si", 0.1977, 0.1476, 0.929], ["Si", 0.8705, 0.217, 0.599], ["O", 0.6323, 0.1206, 0.4492], ["Si", 0.5206, 0.2484, 0.7114], ["Si", 0.1148, 0.8988, 0.7091], ["O", 0.2769, 0.6477, 0.9241]]}, "structure_after_r2scan": {"lattice_angstrom": [[10.9, 0.0, 0.0], [0.0, 10.9, 0.0], [0.0, 0.0, 32.046]], "sites_fractional": [["Ga", 0.0057, 0.03, 0.4123], ["Ga", 0.2875, 0.2757, 0.4236], ["Ga", 0.0134, 0.5139, 0.4289], ["Ga", 0.2337, 0.7588, 0.416], ["Ga", 0.5146, 0.0263, 0.431], ["Ga", 0.7071, 0.2593, 0.4327], ["Ga", 0.5076, 0.5225, 0.4183], ["Ga", 0.6851, 0.7496, 0.436], ["P", 0.1291, 0.3778, 0.3858], ["P", 0.3829, 0.1295, 0.3818], ["P", 0.1153, 0.8847, 0.3767], ["P", 0.3697, 0.6371, 0.3788], ["P", 0.6224, 0.3821, 0.3805], ["P", 0.8567, 0.1455, 0.3842], ["P", 0.6137, 0.8824, 0.3847], ["P", 0.8669, 0.6347, 0.3916], ["Ga", 0.0017, 0.2533, 0.3414], ["Ga", 0.2568, 0.0083, 0.3389], ["Ga", 0.9885, 0.7422, 0.3409], ["Ga", 0.2484, 0.4996, 0.3399], ["Ga", 0.5028, 0.2523, 0.3388], ["Ga", 0.7481, 0.0012, 0.3419], ["Ga", 0.5026, 0.7563, 0.3391], ["Ga", 0.7573, 0.5067, 0.3426], ["P", 0.125, 0.125, 0.2976], ["P", 0.375, 0.375, 0.2976], ["P", 0.125, 0.625, 0.2976], ["P", 0.375, 0.875, 0.2976], ["P", 0.625, 0.125, 0.2976], ["P", 0.875, 0.375, 0.2976], ["P", 0.625, 0.625, 0.2976], ["P", 0.875, 0.875, 0.2976], ["Ga", 0.0, 0.0, 0.2551], ["Ga", 0.25, 0.25, 0.2551], ["Ga", 0.0, 0.5, 0.2551], ["Ga", 0.25, 0.75, 0.2551], ["Ga", 0.5, 0.0, 0.2551], ["Ga", 0.75, 0.25, 0.2551], ["Ga", 0.5, 0.5, 0.2551], ["Ga", 0.75, 0.75, 0.2551], ["P", 0.125, 0.375, 0.2126], ["P", 0.375, 0.125, 0.2126], ["P", 0.125, 0.875, 0.2126], ["P", 0.375, 0.625, 0.2126], ["P", 0.625, 0.375, 0.2126], ["P", 0.875, 0.125, 0.2126], ["P", 0.625, 0.875, 0.2126], ["P", 0.875, 0.625, 0.2126], ["Ga", 0.0, 0.25, 0.1701], ["Ga", 0.25, 0.0, 0.1701], ["Ga", 0.0, 0.75, 0.1701], ["Ga", 0.25, 0.5, 0.1701], ["Ga", 0.5, 0.25, 0.1701], ["Ga", 0.75, 0.0, 0.1701], ["Ga", 0.5, 0.75, 0.1701], ["Ga", 0.75, 0.5, 0.1701], ["P", 0.125, 0.125, 0.1276], ["P", 0.375, 0.375, 0.1276], ["P", 0.125, 0.625, 0.1276], ["P", 0.375, 0.875, 0.1276], ["P", 0.625, 0.125, 0.1276], ["P", 0.875, 0.375, 0.1276], ["P", 0.625, 0.625, 0.1276], ["P", 0.875, 0.875, 0.1276], ["Ga", 0.0042, 0.0032, 0.0832], ["Ga", 0.2541, 0.2383, 0.0833], ["Ga", 0.9986, 0.4965, 0.086], ["Ga", 0.2535, 0.7471, 0.0867], ["Ga", 0.5032, 0.0008, 0.0856], ["Ga", 0.7569, 0.2436, 0.0833], ["Ga", 0.5081, 0.4897, 0.0854], ["Ga", 0.7528, 0.7448, 0.0853], ["P", 0.1155, 0.36, 0.0442], ["P", 0.3805, 0.1072, 0.0376], ["P", 0.1383, 0.8742, 0.0418], ["P", 0.3767, 0.6161, 0.0464], ["P", 0.6346, 0.3688, 0.0408], ["P", 0.8789, 0.119, 0.0356], ["P", 0.6312, 0.8792, 0.0446], ["P", 0.8632, 0.6058, 0.0439], ["Ga", 0.9809, 0.2715, 0.9932], ["Ga", 0.2863, 0.9515, 0.9931], ["Ga", 0.0063, 0.7312, 0.0151], ["Ga", 0.2393, 0.4951, 0.0103], ["Ga", 0.5111, 0.2416, 0.9999], ["Ga", 0.7776, 0.9579, 0.997], ["Ga", 0.5107, 0.7392, 0.0091], ["Ga", 0.7064, 0.5153, 0.9904], ["O", 0.011, 0.0083, 0.7274], ["Si", 0.77, 0.4865, 0.8425], ["Si", 0.921, 0.6915, 0.7954], ["O", 0.5273, 0.9802, 0.9013], ["Si", 0.6687, 0.8557, 0.5295], ["Si", 0.5572, 0.5166, 0.9046], ["Si", 0.2043, 0.4862, 0.6933], ["O", 0.7876, 0.9096, 0.5543], ["O", 0.4441, 0.5834, 0.731], ["O", 0.4329, 0.3165, 0.604], ["O", 0.045, 0.503, 0.9124], ["O", 0.3588, 0.0192, 0.8426], ["Si", 0.7145, 0.3493, 0.5284], ["O", 0.6517, 0.0112, 0.6308], ["O", 0.9601, 0.3196, 0.6165], ["O", 0.391, 0.4186, 0.446], ["Si", 0.46, 0.2803, 0.5554], ["Si", 0.0296, 0.6085, 0.559], ["Si", 0.877, 0.8817, 0.8521], ["O", 0.5797, 0.5816, 0.664], ["O", 0.4327, 0.4307, 0.9018], ["Si", 0.6203, 0.8942, 0.8043], ["Si", 0.3776, 0.7336, 0.9239], ["Si", 0.0703, 0.7947, 0.6208], ["O", 0.5735, 0.3858, 0.7113], ["O", 0.6316, 0.5151, 0.859], ["Si", 0.0631, 0.3819, 0.5105], ["Si", 0.1546, 0.6785, 0.7524], ["Si", 0.6442, 0.1481, 0.8304], ["O", 0.3896, 0.8099, 0.9693], ["O", 0.0818, 0.4155, 0.6793], ["O", 0.3281, 0.6004, 0.4991], ["O", 0.2706, 0.6393, 0.7811], ["O", 0.2003, 0.27, 0.6264], ["O", 0.8529, 0.7511, 0.7552], ["O", 0.6002, 0.6173, 0.4512], ["Si", 0.4342, 0.296, 0.8013], ["O", 0.1718, 0.6272, 0.7046], ["O", 0.5575, 0.7911, 0.626], ["O", 0.5936, 0.1554, 0.6928], ["O", 0.2283, 0.9684, 0.6845], ["O", 0.2274, 0.4589, 0.9527], ["Si", 0.3498, 0.5244, 0.7641], ["Si", 0.8634, 0.2644, 0.7934], ["O", 0.1511, 0.1333, 0.8759], ["O", 0.9754, 0.0142, 0.5198], ["O", 0.1947, 0.4113, 0.4899], ["O", 0.7958, 0.3932, 0.8028], ["O", 0.8158, 0.0837, 0.6891], ["Si", 0.0333, 0.1129, 0.8409], ["O", 0.732, 0.0059, 0.9459], ["O", 0.346, 0.8329, 0.8887], ["O", 0.0491, 0.7308, 0.9269], ["Si", 0.069, 0.298, 0.6487], ["Si", 0.7198, 0.7378, 0.7344], ["Si", 0.2549, 0.1146, 0.8347], ["O", 0.753, 0.646, 0.6126], ["O", 0.3081, 0.2085, 0.4744], ["O", 0.4514, 0.2298, 0.7565], ["O", 0.4106, 0.3969, 0.5298], ["O", 0.211, 0.0381, 0.5198], ["O", 0.5171, 0.8316, 0.8334], ["O", 0.2953, 0.244, 0.9223], ["O", 0.1375, 0.0711, 0.8067], ["Si", 0.5699, 0.5327, 0.7111], ["Si", 0.7507, 0.617, 0.5623], ["Si", 0.2075, 0.6839, 0.4894], ["O", 0.0366, 0.6199, 0.7754], ["Si", 0.9401, 0.1308, 0.7111], ["O", 0.7542, 0.8921, 0.8251], ["O", 0.9726, 0.8006, 0.825], ["O", 0.6035, 0.2683, 0.5475], ["O", 0.5009, 0.6555, 0.9134], ["Si", 0.0862, 0.1019, 0.5035], ["O", 0.8906, 0.8258, 0.978], ["O", 0.89, 0.6403, 0.5468], ["O", 0.974, 0.2404, 0.827], ["O", 0.6833, 0.8629, 0.4801], ["O", 0.6859, 0.1332, 0.8781], ["O", 0.5521, 0.2644, 0.8291], ["O", 0.8423, 0.8222, 0.8959], ["Si", 0.3427, 0.091, 0.5023], ["O", 0.2278, 0.0201, 0.9454], ["O", 0.9401, 0.0152, 0.8584], ["O", 0.4193, 0.4432, 0.7983], ["O", 0.7228, 0.7672, 0.6849], ["O", 0.8848, 0.3898, 0.9652], ["O", 0.7407, 0.2333, 0.6293], ["O", 0.3047, 0.4683, 0.656], ["Si", 0.3325, 0.3284, 0.6395], ["O", 0.259, 0.4334, 0.7374], ["Si", 0.2904, 0.9306, 0.6418], ["O", 0.0559, 0.6533, 0.6075], ["O", 0.5769, 0.0363, 0.8057], ["O", 0.4061, 0.3663, 0.9839], ["Si", 0.6561, 0.6969, 0.6459], ["O", 0.8316, 0.2825, 0.5503], ["O", 0.2192, 0.8318, 0.6159], ["O", 0.3814, 0.2541, 0.6799], ["O", 0.1328, 0.6315, 0.4471], ["O", 0.0564, 0.4642, 0.5536], ["O", 0.7055, 0.482, 0.5515], ["O", 0.9671, 0.4311, 0.4764], ["Si", 0.9038, 0.4756, 0.9244], ["O", 0.8457, 0.6112, 0.9375], ["Si", 0.335, 0.4537, 0.492], ["Si", 0.7003, 0.1221, 0.6599], ["O", 0.4003, 0.1493, 0.5456], ["Si", 0.9148, 0.9755, 0.5632], ["O", 0.6409, 0.6664, 0.9876], ["O", 0.4261, 0.9939, 0.4783], ["O", 0.1456, 0.8248, 0.7453], ["O", 0.1156, 0.6153, 0.9892], ["O", 0.6266, 0.8309, 0.7586], ["Si", 0.1322, 0.6009, 0.9375], ["O", 0.0643, 0.2382, 0.523], ["O", 0.9163, 0.2346, 0.7468], ["O", 0.9024, 0.0919, 0.5943], ["Si", 0.3455, 0.3761, 0.9382], ["O", 0.0804, 0.1085, 0.4534], ["O", 0.6567, 0.7123, 0.5421], ["O", 0.5587, 0.9253, 0.5571], ["O", 0.7631, 0.1603, 0.801], ["O", 0.4154, 0.9791, 0.6253], ["O", 0.0604, 0.2024, 0.9486], ["O", 0.0358, 0.1816, 0.6773], ["O", 1.0, 0.8812, 0.5893], ["Si", 0.4431, 0.918, 0.8665], ["Si", 0.6262, 0.0773, 0.9216], ["O", 0.3079, 0.2448, 0.8217], ["O", 0.0381, 0.8304, 0.6691], ["O", 0.8293, 0.6126, 0.8241], ["Si", 0.9044, 0.7494, 0.9339], ["O", 0.6455, 0.4611, 0.9394], ["O", 0.8449, 0.428, 0.881], ["O", 0.5585, 0.1758, 0.9501], ["O", 0.2517, 0.8117, 0.4701], ["O", 0.7228, 0.3545, 0.4792], ["O", 0.6782, 0.5946, 0.7388], ["O", 0.1191, 0.6895, 0.5298], ["Si", 0.552, 0.9282, 0.6071], ["Si", 0.1829, 0.1506, 0.9295], ["Si", 0.8558, 0.2326, 0.5963], ["O", 0.6317, 0.1259, 0.4499], ["Si", 0.4998, 0.2567, 0.7099], ["Si", 0.0998, 0.908, 0.707], ["O", 0.2608, 0.6488, 0.9195]]}, "definitions": "The barrier for holes is the channel's valence edge less the insulator's, and that for electrons is the insulator's conduction edge less the channel's. By our own rule, the glass's valence edge passes over one filled level for every 20 anions, which in oxides usually puts it 0.2 to 0.7 eV under the highest, and with nitrogen can put it further. Its conduction edge passes over up to as many empty levels that are spread over fewer than ten atoms.", "run_times": ["r²SCAN and HSE06 on the channel's crystal in our DFT code (8 atoms): 15 s on 16 vCPUs (AMD EPYC).", "melt, quench and vibrations of the glass with PET-MAD, 6 runs (117 atoms): 2,438 to 2,602 s each on 4 vCPUs (AMD EPYC).", "r²SCAN relaxation of the glass in our DFT code, 6 runs (117 atoms): 114 to 294 s each on 16 vCPUs (AMD EPYC, Intel Xeon).", "levels of the glass in our DFT code, once with HSE06 and twice with dielectric-dependent PBE0, 6 runs (117 atoms): 205 to 374 s each on 16 vCPUs (AMD EPYC, Intel Xeon).", "melt and quench of the insulator on the channel with PET-MAD, 10 runs (235 atoms): 798 to 3,102 s each on 16 vCPUs (AMD EPYC, Intel Xeon).", "r²SCAN relaxation of the stack in our DFT code, 10 runs (235 atoms): 134 to 556 s each on 16 vCPUs (AMD EPYC, Intel Xeon)."]}